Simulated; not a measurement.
{"formula": "Mg6ZrO8", "space_group": "Fm-3m", "property": "point defect", "of": {"defect": "Li on Mg's site"}, "method": {"name": "r²SCAN supercell at one k-point, searched from several starting structures in PBEsol, relaxed in VASP, given its energies by single points in our DFT code, corrected for its size, and set against HSE06's band edges", "program": "VASP 6.6.1 for the supercells' structures, with our DFT code for their energies, our DFT code for the band edges and the permittivity, and pydefect 0.10.1 for the correction", "known_error": "Twenty-four acceptors' levels were 0.26 eV from measured ones on average, and mostly too deep, and localised holes were up to 0.8 eV too deep; formation energies were 0.5 eV off for Schottky and Frenkel pairs, nearly all in halides, and a like calculation of neutral oxygen vacancies was 0.8 eV off. All those tests but the oxygen vacancies' had VASP's energies for the supercells, and not our DFT code's. The cells weren't relaxed again in our DFT code, which would usually change the energies only slightly. A capture's relaxation and emission peak are more sensitive to that."}, "notes": ["Charges from +1 to −1 were calculated, in a supercell of 90 atoms whose images lie 10.5 Å apart. There, at one mean-value k-point, away from Γ, VASP relaxed ten defect structures with PBEsol, and then, with r²SCAN, the best at each charge that the defect held. A relaxation stops, often at its first step in the second functional, once it is predicted to gain under 4 meV more in the first or 8 meV in the second, and that gain is counted. One that runs out of steps may have up to 50 meV left. The size correction (after Kumagai and Oba) uses a static permittivity of 12.2.", "The remaining notes are on the crystal's structure and ground state.", "The gap in r²SCAN is typically 20 to 30% too narrow, by our tests."], "caution": "Some of these results are doubtful; see the notes after them.", "structure": {"cell": {"a": 8.577}, "sites": [["Mg", "24d", 0, 0.25, 0.25], ["Zr", "4a", 0, 0, 0], ["O", "8c", 0.25, 0.25, 0.25], ["O", "24e", 0.2404, 0, 0]], "relaxed_in": "r²SCAN", "starting_structure": "a guess, made by putting other elements into a structure that a learned potential had relaxed, and scaling its cell"}, "values": {"host_band_gap_eV": 6.21, "stable_charges": [0, -1], "further_charges_may_be_stable": true, "transition_levels": [{"charges": "0/-1", "above_valence_band_eV": 1.12, "below_conduction_band_eV": 5.09, "kind": "hole localised at the defect"}], "formation_energy_with_fermi_level_at_valence_band_top_eV": {"+1": 1.81, "0": 1.3, "-1": 2.42}, "formation_energy_with_fermi_level_in_mid_gap_eV": -0.68, "growth_for_these_energies": {"favours_the_defect": "most", "chemical_potentials_from_elements_at_0_K_eV": {"Li": -2.71, "Mg": -4.85}, "in_equilibrium_with": ["the phases into which the crystal would decompose, in its place", "O₂ gas at 1000 K and 1 bar", "solid MgO from the Materials Project", "solid ZrO₂ from the Materials Project", "solid Li₂ZrO₃ from the Materials Project"]}, "unpaired_electrons": {"0": 1, "-1": 0}, "capture_of_a_carrier": {"charge_before": 0, "captures": "electron", "zero_phonon_line_eV": 5.09, "relaxation_energy_eV": 1.17, "mean_phonon_energy_meV": 64, "huang_rhys_factor": 18.3, "classical_barrier_to_nonradiative_capture_eV": 3.28, "emission_peak_if_radiative_eV": 3.92, "emission_width_at_300_K_eV": 0.7}}, "ground_state": {"method": "r²SCAN", "program": "our DFT code", "energy_above_hull_meV_per_atom": 139, "magnetic_order": "none"}, "notes_on_the_results": {"notes": ["The perfect crystal gains by a distortion that a defect or a carrier set off in another calculation, so it is probably unstable at 0 K, and these numbers are for the undistorted form.", "Aligned by the mean electrostatic potential, HSE06's valence-band top lies 0.87 eV below r²SCAN's, and its conduction-band bottom 0.06 eV above r²SCAN's, whose gap is 5.28 eV with the supercell's settings. Unless it is said below, a deep level stays put while those edges move, so its depth changes by that edge's shift.", "The formation energies and levels are from single points in our DFT code with r²SCAN, at the same k-point, on the structures that VASP relaxed: the perfect cell's and the defect's at charges of +1 and −1, and also as the trapped hole distorts it. The elements' energies are our DFT code's too, as the chemical potentials are. The structures, the spins, the orbitals that decide which states count and the relaxation that follows a capture are VASP's. So are r²SCAN's own gap and band edges above, and the energy by which the perfect crystal traps a carrier, which therefore compares only roughly with the energies here.", "At the level (0/−1) the hole is localised on a single O (one with 1 Li, 3 Mg and 1 Zr neighbours). Its energy is taken from the orbital that it empties, in the distorted cell with that orbital filled, since r²SCAN would spread it out, and moves with the valence-band top from r²SCAN to HSE06. It isn't known whether the defect can turn positive, since no starting structure put a second hole into the first one's distortion.", "At a charge of −1, it has 6 O at 2.19 to 2.27 Å, where Mg had 6 O at 2.15 Å. At a charge of 0 the defect has the localised hole. 68% of its orbital is on one O, with 18% in all on two more O nearby. The first O's bond to Zr, of 2.03 Å, lengthens by 0.14 Å, its 3 bonds to Mg, of 2.07 to 2.12 Å, lengthen by between 0.02 and 0.09 Å, and its bond to Li, of 2.26 Å, lengthens by 0.26 Å.", "At a charge of +1 it or the atoms near it can rearrange, but the best such structure that was found misses being stable by 0.51 eV where it comes nearest: it has 5 O at 1.92 to 2.23 Å, where Mg had 6 O at 2.15 Å (of which 1 O is now 2.75 Å away), and lies 0.6 Å off the site, and one O atom has moved 1.2 Å off its site, and two O have formed a bond of 1.55 Å.", "These energies put the crystal 139 meV per atom above its competing phases of other formulas, so it is taken as level with them, which narrows the chemical potentials' range or fixes them.", "At a charge of 0 the defect can capture an electron from the conduction-band bottom, which frees 5.09 eV. The atoms then move, by 1.7 amu^½ Å in mass-weighted distance, and give 1.17 eV to phonons, so the emission peaks at 3.92 eV. Of that relaxation, 0.43 eV is the correction for the cell's size, mostly for the ions' polarisation beyond it. The motion and its forces are only those within the cell. By the forces that set off that motion, the phonons' mean energy is 64 meV, and so the Huang–Rhys factor is 18. That makes the band 0.65 eV wide at half its height in the cold, and 0.70 eV at 300 K. The two states' parabolas cross 3.3 eV up, which is the classical barrier to capture without light. Any error in HSE06's gap passes into these energies. Stiff modes rule the phonons' mean energy, so the Huang–Rhys factor is a lower bound. The electron is taken from its band's edge, though by this method it first traps itself in this crystal, by 0.56 eV, which would lower the zero-phonon line by as much. In our tests in GaN, this method's emission peaks were 0.15 to 0.9 eV too low.", "By this method a hole also traps itself in the perfect crystal, by 0.58 eV, so no more than the rest of its depth binds it to the defect.", "O₂ is taken as no richer than at 1000 K and 1 bar, and all else is at 0 K. With the Fermi level less than 3.79 eV below the conduction-band bottom its energy is below zero, so it would form until it had pushed the Fermi level back. No growth is in equilibrium with so unstable a crystal. Its own atoms' chemical potentials are on average 0.14 eV higher than those that are used, and one element's may be many times that, which would shift the formation energies, but not the levels.", "Only the nearest neighbours are listed, so longer bonds may be left out. HSE06 often makes so wide a gap too narrow, by a few tenths of an eV or, in the widest, by over 2 eV, so levels may lie further from one edge or both than is given, and one just inside the true gap may be missed. The edges' error also passes into the formation energies of charged states, and of those with a shallow or localised carrier."]}, "run_times": {"this_property": ["Our DFT code, r²SCAN single point (15 atoms, 4×4×4 k-mesh): 4 s on 4 vCPUs (AMD EPYC).", "Our DFT code, HSE06 single point with band energies (15 atoms, 3×3×3 k-mesh, bands at 1 k-point): 13 s on 16 vCPUs (AMD EPYC).", "Our DFT code, r²SCAN single point with band energies (15 atoms, 5×5×5 k-mesh, bands at 4 k-points): 6 s on 4 vCPUs (AMD EPYC).", "Our DFT code, r²SCAN DFPT Γ-point phonons, permittivity and Born charges with their ground state (15 atoms, 4×4×4 k-mesh, further k-points of its own for the field's response): 17 s on 16 vCPUs (AMD EPYC).", "pydefect, finite-size charge corrections, 17 runs: 2 to 3 s each on 4 vCPUs, summing to 37 s.", "Our DFT code, r²SCAN single point, 4 runs (90 atoms, 1 k-point): from 18 s (charged cell) to 23 s on 4 vCPUs (Intel Xeon), summing to 79 s.", "Our DFT code, r²SCAN single point with band energies (15 atoms, 5×5×5 k-mesh, bands at 16 k-points): 8 s on 4 vCPUs (Intel Xeon).", "Its runs, timed or not, include those on the perfect crystal, and any on an element, but not those behind its hull of competing phases."]}}